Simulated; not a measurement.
{"material": "amorphous SiO₂/largely crystalline HfO₂ with an oxide layer of 75% Mo and 25% Sc", "family": "dipole layers between amorphous silica and largely crystalline hafnia", "design": {"dopant": "Sc", "codopant": "Mo", "share": 75}, "added_cations_1e14_per_cm2": {"Mo": 5.44, "Sc": 1.81}, "method": "Learned potentials made this structure. NEP89 quenched the two films, and PET-MAD relaxed them, and then, with every mass set to 25 u, melted the middle of the stack at 5000 K, held it at 3200 K for 4.5 ps, cooled it to 1400 K in 9 ps and then to 100 K, and relaxed it. r²SCAN at 500 eV (PAW, Γ point, dipole correction) then relaxed it for up to 12 steps, towards 0.12 eV/Å. Atoms tagged 0 stayed where the potentials put them, and those tagged 2 moved as one body. The undoped stacks' and crystalline oxides' values were calculated beforehand in the DFT code, with the same PAW files. A threshold shift is the vacuum step of a blank, which is the same stack with a layer of HfO₂, less this stack's.", "check_against_measurements": "This method missed its check: for six elements, differences between mean shifts were 0.32 V off, where 0.25 was allowed and predicting no change gives 0.44. That supports a large change's direction, and not its size. The other quantities are unchecked. No measured shift was compared for Mo. Measured with Sc alone, in other stacks: −0.05 V for a whole film of its oxide, with fixed charge taken out (Adachi et al., ECS Transactions 11(4), 157, 2007).", "limits": "There is no silicon channel, gate metal or fixed charge, and the layer was put at the interface by hand. The potentials have no explicit long-range electrostatics. PET-MAD's energies favour large dipoles more than r²SCAN's do, so it probably exaggerates differences between layers. The slab's free faces can set its gap. The melt's height is fixed by an assumed volume for each oxide, which the added thickness mostly repeats.", "note": "This is one small glass. Its step scatters from glass to glass by 0.6 to 1.2 V, depending on the layer, so only the mean of many is a prediction. A state's shares are as the DFT code divides it among the atoms, and another division would give other shares.", "zero_of_the_shifts": "The blank only adds HfO₂ to HfO₂, which should shift nothing, yet its vacuum step lies 0.26 ± 0.05 V from that of the stack with no layer, for an unknown cause. So the zero of these shifts is unsure by about that much, and those from the blank were mostly more negative than the measured ones. This layer's mean shift is negative from the blank and positive from the stack with no layer, so the calculation doesn't show which way it moves a threshold.", "threshold_shift_of_all_cells_V": {"mean": -0.142, "standard_error": 0.07, "cells": 127, "mean_from_the_stack_with_no_layer": 0.121}, "r2SCAN": {"vacuum_step_hafnia_less_silica_eV": -0.921, "slab_gap_eV": 1.616, "highest_filled_state_shares": {"O": 0.95, "Si": 0.0, "Hf": 0.05, "Sc": 0.0, "Mo": 0.0}, "lowest_empty_state_shares": {"O": 0.36, "Si": 0.0, "Hf": 0.05, "Sc": 0.0, "Mo": 0.59}, "threshold_shift_V": -0.638, "largest_force_left_eV_per_angstrom": 0.095, "dopants": {"Mo": {"effective_coordination_number": 4.53, "oxygen_bond_angstrom": 1.83, "share_of_its_oxygens_on_Si": 0.21, "share_of_its_oxygens_on_Hf": 0.54}, "Sc": {"effective_coordination_number": 4.13, "oxygen_bond_angstrom": 2.031, "share_of_its_oxygens_on_Si": 0.11, "share_of_its_oxygens_on_Hf": 0.56}}, "Si_O_Si_bridges": 44, "oxygens_on_one_Si": 8, "O_O_bonds": 0}, "structure_from_the_learned_potentials": {"cell_angstrom": [10.5, 10.5, 30.0], "elements": "O O Si O O O O Si Si O O Si O O O Si O O Si Si Si O O Si O O O Si O O Si Si O O O O O Si Si O O O Si Si O O Si O O Si O O O O O O O O O Si O Si Si O O O O Si Si O O Si O Hf O Hf O Hf Hf O O Hf Hf O O O O Hf O O O O O O O Hf O Hf O Hf O Hf O O Hf O O Hf O O O Hf O Hf O O O O O Hf O O O Hf O O O O Hf Hf O Hf Hf Hf O O O Hf O O O O O Hf Sc Sc Mo Mo O O O O Mo O O O Mo O O O O O O O Mo Mo O O O O O O O", "tags": "01110100010100111001001000001100110001001010111011101010000110101111011111221112112122221122211211111212211122222222111112111212122112122221122211111111111111111111111111111", "positions_angstrom": [[2.293, 9.936, 7.061], [4.042, 0.034, 9.583], [4.404, 6.79, 11.28], [8.607, 6.336, 16.798], [10.026, 10.475, 7.267], [8.189, 7.446, 9.647], [7.614, 9.796, 5.958], [3.198, 8.731, 6.467], [0.568, 2.601, 8.534], [8.38, 10.186, 15.449], [9.346, 1.275, 5.17], [3.571, 9.938, 11.072], [1.461, 1.271, 8.542], [9.196, 4.045, 5.301], [6.755, 0.192, 13.188], [7.01, 6.298, 9.489], [1.035, 8.439, 15.292], [6.15, 9.936, 8.113], [1.002, 10.329, 7.961], [6.766, 1.072, 11.789], [3.392, 6.002, 7.343], [3.493, 7.612, 7.62], [9.489, 3.63, 11.703], [0.441, 7.893, 5.667], [5.853, 1.203, 6.152], [0.282, 7.858, 7.308], [1.754, 5.787, 7.41], [6.083, 5.442, 6.609], [5.852, 2.385, 11.918], [3.953, 0.709, 12.027], [0.398, 6.431, 8.119], [9.341, 2.633, 6.09], [7.766, 4.927, 10.002], [3.259, 5.782, 10.615], [2.081, 8.043, 5.395], [0.166, 2.857, 6.992], [4.703, 9.292, 5.985], [3.062, 4.348, 9.753], [6.062, 10.117, 6.497], [10.09, 9.16, 5.086], [5.492, 6.162, 15.555], [6.029, 2.026, 8.612], [9.034, 5.278, 15.665], [9.2, 10.286, 5.861], [0.693, 9.515, 9.302], [1.567, 3.769, 9.264], [0.549, 9.907, 10.862], [9.614, 5.577, 7.523], [0.174, 0.952, 11.272], [4.213, 2.343, 12.073], [9.728, 2.476, 9.424], [6.267, 6.156, 8.052], [1.87, 6.922, 13.114], [4.55, 5.86, 6.142], [2.02, 9.689, 11.434], [10.116, 6.56, 5.155], [7.469, 5.895, 5.836], [5.995, 3.833, 6.613], [8.076, 2.392, 7.07], [5.582, 0.492, 9.193], [4.139, 8.41, 11.299], [9.087, 5.544, 5.946], [9.589, 2.147, 11.0], [3.85, 4.76, 8.313], [9.958, 8.763, 11.311], [9.258, 6.253, 11.746], [5.786, 6.649, 10.464], [9.537, 7.358, 10.591], [6.465, 2.39, 7.095], [6.362, 0.138, 10.559], [0.258, 6.709, 9.684], [8.433, 4.865, 11.504], [7.525, 2.568, 20.135], [8.225, 0.79, 20.858], [4.609, 0.457, 22.905], [8.101, 1.719, 24.484], [0.643, 7.12, 20.043], [1.183, 5.197, 20.494], [5.03, 10.13, 17.441], [6.347, 2.87, 24.913], [4.868, 3.362, 19.528], [9.605, 8.404, 19.666], [9.847, 4.305, 23.382], [8.194, 6.851, 19.652], [4.608, 5.707, 22.899], [9.854, 0.428, 24.858], [1.098, 0.462, 22.9], [4.603, 6.966, 24.481], [1.017, 9.546, 19.389], [9.682, 9.557, 21.262], [9.857, 8.12, 24.911], [8.104, 8.435, 23.098], [4.606, 8.434, 23.092], [9.108, 1.953, 17.825], [6.289, 4.834, 21.192], [4.602, 1.719, 24.484], [7.272, 2.342, 14.866], [4.414, 5.127, 20.348], [9.386, 8.724, 17.575], [4.197, 7.005, 16.84], [3.233, 0.722, 17.452], [1.099, 1.72, 24.483], [10.219, 5.909, 14.713], [1.098, 3.186, 23.091], [1.1, 6.97, 24.478], [9.98, 1.651, 21.035], [3.05, 1.543, 20.408], [7.084, 6.591, 18.001], [6.358, 0.429, 24.856], [4.601, 3.181, 23.089], [2.85, 5.677, 24.843], [9.854, 9.557, 23.384], [8.097, 5.712, 22.901], [2.85, 4.3, 23.379], [8.098, 3.185, 23.093], [1.092, 5.71, 22.898], [3.814, 2.896, 13.524], [2.814, 4.367, 21.363], [6.048, 8.26, 17.404], [4.55, 0.15, 20.747], [5.031, 6.146, 18.565], [2.851, 8.117, 24.909], [6.965, 0.738, 17.111], [6.333, 2.638, 18.291], [2.582, 4.573, 19.023], [6.352, 5.677, 24.857], [2.494, 7.548, 18.103], [6.351, 8.119, 24.914], [1.157, 0.712, 20.703], [6.357, 9.552, 23.387], [8.109, 0.462, 22.902], [3.15, 2.619, 18.555], [8.045, 4.557, 20.383], [6.35, 4.304, 23.383], [10.421, 4.392, 18.76], [9.849, 2.871, 24.911], [2.851, 0.428, 24.851], [8.103, 6.967, 24.485], [2.85, 2.869, 24.909], [3.088, 6.885, 20.648], [8.492, 10.247, 19.129], [1.103, 8.437, 23.087], [9.848, 5.678, 24.853], [2.854, 9.553, 23.384], [2.033, 10.076, 16.189], [3.476, 2.156, 15.333], [6.872, 0.726, 14.949], [1.33, 6.822, 14.702], [9.895, 4.527, 21.212], [4.725, 2.844, 17.069], [7.135, 4.937, 12.486], [7.15, 7.465, 13.733], [0.121, 3.029, 17.658], [8.267, 1.46, 11.531], [7.681, 4.97, 14.874], [0.135, 0.375, 16.789], [8.993, 10.447, 17.223], [3.771, 8.872, 16.327], [2.656, 6.137, 15.729], [9.737, 3.927, 16.237], [1.756, 3.028, 16.8], [2.759, 9.633, 21.264], [4.814, 6.281, 12.81], [3.648, 3.183, 10.758], [6.375, 5.999, 13.869], [2.467, 8.265, 19.693], [4.084, 9.214, 19.237], [2.322, 0.768, 14.816], [6.425, 10.097, 21.254], [1.088, 1.992, 18.972], [5.428, 0.906, 19.072], [5.131, 0.569, 15.436], [7.27, 4.529, 18.465]]}, "structure_after_r2SCAN": {"cell_angstrom": [10.5, 10.5, 30.0], "elements": "O O Si O O O O Si Si O O Si O O O Si O O Si Si Si O O Si O O O Si O O Si Si O O O O O Si Si O O O Si Si O O Si O O Si O O O O O O O O O Si O Si Si O O O O Si Si O O Si O Hf O Hf O Hf Hf O O Hf Hf O O O O Hf O O O O O O O Hf O Hf O Hf O Hf O O Hf O O Hf O O O Hf O Hf O O O O O Hf O O O Hf O O O O Hf Hf O Hf Hf Hf O O O Hf O O O O O Hf Sc Sc Mo Mo O O O O Mo O O O Mo O O O O O O O Mo Mo O O O O O O O", "tags": "01110100010100111001001000001100110001001010111011101010000110101111011111221112112122221122211211111212211122222222111112111212122112122221122211111111111111111111111111111", "positions_angstrom": [[2.293, 9.936, 7.061], [4.022, 0.041, 9.559], [4.384, 6.796, 11.255], [8.536, 6.181, 16.724], [10.026, 10.475, 7.267], [8.178, 7.449, 9.645], [7.614, 9.796, 5.958], [3.198, 8.731, 6.467], [0.568, 2.601, 8.534], [8.261, 10.291, 15.291], [9.346, 1.275, 5.17], [3.556, 9.942, 11.05], [1.461, 1.271, 8.542], [9.196, 4.045, 5.301], [6.65, 0.184, 13.136], [7.0, 6.301, 9.487], [0.901, 8.363, 15.052], [6.15, 9.936, 8.113], [1.002, 10.329, 7.961], [6.734, 1.073, 11.756], [3.392, 6.002, 7.343], [3.493, 7.612, 7.62], [9.44, 3.618, 11.701], [0.441, 7.893, 5.667], [5.853, 1.203, 6.152], [0.282, 7.858, 7.308], [1.754, 5.787, 7.41], [6.083, 5.442, 6.609], [5.83, 2.394, 11.866], [3.943, 0.715, 11.999], [0.398, 6.431, 8.119], [9.341, 2.633, 6.09], [7.762, 4.922, 9.964], [3.245, 5.79, 10.586], [2.081, 8.043, 5.395], [0.166, 2.857, 6.992], [4.703, 9.292, 5.985], [3.048, 4.354, 9.738], [6.062, 10.117, 6.497], [10.09, 9.16, 5.086], [5.516, 6.073, 15.58], [6.029, 2.026, 8.612], [8.969, 5.157, 15.567], [9.2, 10.286, 5.861], [0.698, 9.516, 9.302], [1.552, 3.779, 9.252], [0.536, 9.9, 10.863], [9.614, 5.577, 7.523], [0.153, 0.942, 11.274], [4.192, 2.351, 12.036], [9.726, 2.466, 9.424], [6.267, 6.156, 8.052], [1.687, 6.837, 12.864], [4.55, 5.86, 6.142], [2.011, 9.693, 11.432], [10.116, 6.56, 5.155], [7.469, 5.895, 5.836], [5.995, 3.833, 6.613], [8.076, 2.392, 7.07], [5.566, 0.495, 9.177], [4.128, 8.416, 11.274], [9.087, 5.544, 5.946], [9.566, 2.134, 10.999], [3.85, 4.76, 8.313], [9.952, 8.751, 11.304], [9.23, 6.24, 11.734], [5.777, 6.645, 10.465], [9.528, 7.348, 10.586], [6.465, 2.39, 7.095], [6.342, 0.128, 10.535], [0.253, 6.703, 9.684], [8.398, 4.86, 11.477], [7.309, 2.474, 19.987], [7.989, 0.689, 20.699], [4.374, 0.284, 22.723], [7.866, 1.546, 24.302], [0.392, 7.012, 19.836], [0.974, 5.088, 20.323], [4.811, 10.013, 17.298], [6.112, 2.697, 24.73], [4.647, 3.232, 19.414], [9.349, 8.282, 19.449], [9.612, 4.132, 23.199], [7.942, 6.73, 19.455], [4.373, 5.534, 22.717], [9.619, 0.256, 24.676], [0.862, 0.29, 22.718], [4.368, 6.794, 24.299], [0.8, 9.402, 19.165], [9.495, 9.42, 21.069], [9.621, 7.947, 24.729], [7.869, 8.262, 22.915], [4.37, 8.261, 22.91], [8.874, 1.847, 17.704], [6.058, 4.697, 21.035], [4.366, 1.546, 24.302], [6.92, 2.385, 14.837], [4.184, 5.011, 20.208], [9.174, 8.672, 17.379], [4.025, 6.926, 16.713], [3.013, 0.624, 17.29], [0.863, 1.547, 24.3], [10.179, 5.763, 14.638], [0.863, 3.014, 22.909], [0.865, 6.797, 24.295], [9.751, 1.506, 20.892], [2.807, 1.36, 20.262], [6.868, 6.437, 17.765], [6.122, 0.256, 24.673], [4.366, 3.008, 22.907], [2.615, 5.504, 24.661], [9.618, 9.384, 23.202], [7.861, 5.54, 22.718], [2.614, 4.127, 23.196], [7.863, 3.013, 22.911], [0.857, 5.537, 22.715], [3.776, 2.901, 13.478], [2.582, 4.201, 21.186], [5.841, 8.172, 17.283], [4.316, -0.03, 20.57], [4.823, 6.045, 18.44], [2.616, 7.944, 24.727], [6.755, 0.616, 16.988], [6.119, 2.536, 18.179], [2.384, 4.458, 18.867], [6.116, 5.505, 24.675], [2.288, 7.371, 17.931], [6.116, 7.946, 24.732], [0.9, 0.535, 20.555], [6.121, 9.38, 23.204], [7.874, 0.289, 22.72], [2.953, 2.483, 18.441], [7.818, 4.51, 20.227], [6.114, 4.131, 23.201], [10.252, 4.286, 18.585], [9.613, 2.698, 24.729], [2.616, 0.255, 24.669], [7.867, 6.794, 24.303], [2.615, 2.696, 24.727], [2.769, 6.716, 20.493], [8.297, 10.153, 18.97], [0.868, 8.264, 22.905], [9.612, 5.506, 24.671], [2.619, 9.38, 23.202], [1.833, 10.012, 15.997], [3.293, 2.104, 15.242], [6.658, 0.739, 14.889], [1.23, 6.748, 14.479], [9.673, 4.4, 21.029], [4.519, 2.74, 16.955], [7.058, 4.954, 12.399], [7.104, 7.434, 13.724], [-0.04, 2.898, 17.523], [8.244, 1.437, 11.525], [7.638, 4.89, 14.734], [-0.016, 0.349, 16.679], [8.825, 10.422, 17.077], [3.566, 8.778, 16.185], [2.615, 6.096, 15.447], [9.582, 3.743, 16.081], [1.604, 2.929, 16.685], [2.504, 9.435, 21.08], [4.754, 6.289, 12.797], [3.63, 3.181, 10.721], [6.321, 5.969, 13.828], [2.199, 8.116, 19.508], [3.835, 9.057, 19.059], [2.126, 0.747, 14.662], [6.194, 9.945, 21.067], [0.847, 1.858, 18.846], [5.176, 0.792, 18.928], [4.923, 0.468, 15.321], [7.041, 4.414, 18.296]]}, "run_times": ["melt and quench of 2 cells with the learned potential PET-MAD, 64 runs (173 atoms): 3,276 to 6,754 s each on 4 vCPUs (AMD EPYC).", "r²SCAN relaxation, 128 runs (173 atoms): 110 to 1,056 s each on 16 vCPUs (AMD EPYC, Intel Xeon).", "HSE06 single point, 4 runs (173 atoms): 512 to 878 s each on 16 vCPUs (AMD EPYC, Intel Xeon)."]}